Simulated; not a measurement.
{"formula": "Pd6AuIn", "space_group": "C2/m", "property": "Mössbauer parameters", "of": {"nucleus": "197Au"}, "method": {"name": "r²SCAN", "program": "dft", "known_error": "Those of linear gold(I) were 11 to 38% too small, and those of square-planar gold(III) up to 1.9 mm/s off, most of all where the measured one is near zero."}, "notes": ["Spin–orbit coupling is left out, which can move the gradients at and beside Au and In. In our tests it moved some heavy elements' by next to nothing, and Bi's in Bi₂Se₃ by over half."], "caution": "The crystal's structure or ground state is in some doubt; see the notes after the results.", "values": {"sites": {"Au": {"isomer_shift_mm_per_s": null, "quadrupole_splitting_mm_per_s": -0.09, "Vzz_1e21_V_per_m2": -0.86, "asymmetry": 0.03, "Vzz_axis": "at 22° to its shortest bond (to Pd)"}}}, "structure": {"cell": {"a": 8.911, "b": 3.983, "c": 7.926, "beta": 116.45}, "sites": [["Pd", "4i", 0.2488, 0, 0.8748], ["Pd", "4i", 0.2507, 0, 0.3738], ["Pd", "4i", 0.4984, 0, 0.7491], ["Au", "2a", 0, 0, 0], ["In", "2c", 0, 0, 0.5]], "relaxed_in": "r²SCAN", "starting_structure": "a guess, made by putting other elements into another crystal's structure, and relaxing or resizing it with learned potentials"}, "ground_state": {"method": "r²SCAN", "program": "dft", "energy_above_hull_meV_per_atom": 0, "magnetic_order": "none"}, "notes_on_the_results": {"notes": ["The parameters are for atoms at rest. Velocities are for the γ ray of 77.3 keV. The splitting has the sign of eQVzz, for the ground level's tabulated quadrupole moment Q of +547 mb (Stone, IAEA, INDC(NDS)-0833, 2021).", "At Au the isomer shift comes out as +1.20 mm/s.", "At Au, a coarser mesh of k-points changes the quadrupole splitting by 0.01 mm/s.", "By Löwdin's projections in the DFT code, Au's d orbitals hold 9.70 electrons, and dxy + dx²−y² − (dxz + dyz)/2 − dz² is 0.00, with z along the axis of Vzz. These counts move charge from anions to cations, so they compare only between sites with like neighbours, and to about 0.03 electron. A positive imbalance makes Vzz more positive, but uneven p orbitals, which aren't counted, often outweigh it.", "The isomer shift is against a source in Pt, from the density at the nucleus by a straight line that is fitted to the measured shifts of 12 sites. It misses those by nearly a fifth of their range, so the shift isn't given as a value.", "The remaining notes are on the crystal's structure and ground state.", "Learned potentials relaxed some other structures of this formula and put them higher, and DFT didn't calculate them, so one may still be lower."]}, "run_times": {"this_property": ["r²SCAN single point with electric field gradients (8 atoms, 3,267 k-points): 82 s on 16 vCPUs (Intel Xeon).", "r²SCAN single point with electric field gradients on a coarser k-mesh as a check (8 atoms, 1,512 k-points): 2.3 min on 4 vCPUs (Intel Xeon).", "r²SCAN single point (8 atoms, 800 k-points): 19 s on 16 vCPUs (AMD EPYC).", "Together these used 36 vCPU-minutes."]}}